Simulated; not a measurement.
{"formula": "CsPbCl3", "space_group": "Pm-3m", "property": "cell", "units": {"volume": "Å³ per atom", "a": "Å"}, "notes": ["A calculated cell leaves out zero-point and thermal expansion, unless its method names them.", "The starting structure is a calculated one from the Materials Project, with 5 atoms in the primitive cell.", "A method without structure_from relaxed the crystal itself. Its time sums all of its runs on this crystal, with any search of magnetic orders. A method with structure_from starts from that ground state, whose runs its time leaves out, and so does one with relaxed_again_from, which then relaxes the crystal by its own method. Runs on elements and free atoms, which many crystals share, are mostly left out too. Machines differ, so like runs' times can differ severalfold. K-points are counted before symmetry."], "calculated": {"the local density approximation": [{"method": "LDA", "program": "our DFT code", "values": {"volume": 33.68, "a": 5.522}, "vCPU_hours": 0.016, "longest_run": "Our DFT code, LDA relaxation (5 atoms, 54 k-points, 5 steps): 5 s on 4 vCPUs (AMD EPYC)"}], "GGAs": [{"method": "AM05", "program": "VASP 6.6.1", "values": {"volume": 36.64, "a": 5.679}}, {"method": "BLYP", "program": "our DFT code", "values": {"volume": 39.93, "a": 5.845}, "vCPU_hours": 0.026, "longest_run": "Our DFT code, BLYP relaxation (5 atoms, 54 k-points, 6 steps): 9 s on 4 vCPUs (Intel Xeon)"}, {"method": "PBE", "program": "VASP 6.6.1", "values": {"volume": 37.75, "a": 5.736}}, {"method": "PBE", "program": "our DFT code", "values": {"volume": 37.73, "a": 5.735}, "vCPU_hours": 0.03, "longest_run": "Our DFT code, PBE relaxation (5 atoms, 54 k-points, 5 steps): 14 s on 4 vCPUs (Intel Xeon)"}, {"method": "PBEsol", "program": "our DFT code", "values": {"volume": 35.46, "a": 5.618}, "vCPU_hours": 0.022, "longest_run": "Our DFT code, PBEsol single point with band energies (5 atoms, 54 k-points, bands at 36 k-points): 6 s on 4 vCPUs (Intel Xeon)"}, {"method": "PBEsol", "program": "VASP 6.6.1", "values": {"volume": 35.51, "a": 5.62}}, {"method": "revPBE", "program": "our DFT code", "values": {"volume": 39.72, "a": 5.834}, "vCPU_hours": 0.034, "longest_run": "Our DFT code, revPBE relaxation (5 atoms, 256 k-points, 3 steps): 14 s on 4 vCPUs (Intel Xeon)"}, {"method": "RPBE", "program": "our DFT code", "values": {"volume": 40.22, "a": 5.859}, "vCPU_hours": 0.022, "longest_run": "Our DFT code, RPBE relaxation (5 atoms, 54 k-points, 6 steps): 7 s on 4 vCPUs (AMD EPYC)"}], "GGAs with dispersion forces": [{"method": "BEEF-vdW", "program": "VASP 6.6.1", "values": {"volume": 38.69, "a": 5.783}}, {"method": "optB86b-vdW", "program": "VASP 6.6.1", "values": {"volume": 35.95, "a": 5.644}}, {"method": "optB88-vdW", "program": "VASP 6.6.1", "values": {"volume": 36.3, "a": 5.662}}, {"method": "PBE+D3", "program": "our DFT code", "values": {"volume": 36.42, "a": 5.668}, "vCPU_hours": 0.028, "longest_run": "Our DFT code, PBE+D3 relaxation (5 atoms, 256 k-points, 4 steps): 14 s on 4 vCPUs (Intel Xeon)"}, {"method": "rev-vdW-DF2", "program": "VASP 6.6.1", "values": {"volume": 36.19, "a": 5.656}}, {"method": "revPBE+D3", "program": "our DFT code", "values": {"volume": 37.14, "a": 5.705}, "vCPU_hours": 0.029, "longest_run": "Our DFT code, revPBE+D3 single point (5 atoms, 54 k-points, spin-polarised): 8 s on 4 vCPUs (Intel Xeon)"}, {"method": "rVV10", "program": "VASP 6.6.1", "values": {"volume": 36.57, "a": 5.676}}, {"method": "vdW-DF-cx", "program": "VASP 6.6.1", "values": {"volume": 35.91, "a": 5.642}}, {"method": "vdW-DF2", "program": "VASP 6.6.1", "values": {"volume": 38.94, "a": 5.796}}, {"method": "vdW-DF3-opt2", "program": "VASP 6.6.1", "values": {"volume": 35.81, "a": 5.636}}], "meta-GGAs": [{"method": "LAK", "program": "VASP 6.6.1", "values": {"volume": 37.33, "a": 5.715}}, {"method": "MS2", "program": "VASP 6.6.1", "values": {"volume": 36.24, "a": 5.659}}, {"method": "revTPSS", "program": "VASP 6.6.1", "values": {"volume": 37.18, "a": 5.707}}, {"method": "r²SCAN", "program": "our DFT code", "values": {"volume": 36.52, "a": 5.673}, "vCPU_hours": 0.034, "longest_run": "Our DFT code, r²SCAN relaxation (5 atoms, 256 k-points, 4 steps): 9 s on 4 vCPUs (AMD EPYC)"}, {"method": "r²SCAN", "program": "VASP 6.6.1", "values": {"volume": 36.54, "a": 5.674}}, {"method": "r²SCAN", "program": "ABINIT 10.8.3", "values": {"volume": 36.65, "a": 5.68}}, {"method": "r²SCAN+D3", "program": "our DFT code", "values": {"volume": 35.94, "a": 5.643}, "vCPU_hours": 0.034, "longest_run": "Our DFT code, r²SCAN+D3 relaxation (5 atoms, 256 k-points, 4 steps): 11 s on 4 vCPUs (AMD EPYC)"}, {"method": "r²SCAN+D4", "program": "our DFT code", "values": {"volume": 36.14, "a": 5.654}, "vCPU_hours": 0.043, "longest_run": "Our DFT code, r²SCAN+D4 relaxation (5 atoms, 54 k-points, 4 steps): 16 s on 4 vCPUs (Intel Xeon)"}, {"method": "r²SCAN+rVV10", "program": "our DFT code", "values": {"volume": 35.63, "a": 5.627}, "vCPU_hours": 0.08, "longest_run": "Our DFT code, r²SCAN+rVV10 single point (5 atoms, 54 k-points, spin-polarised): 25 s on 4 vCPUs (Intel Xeon)"}, {"method": "r²SCAN-L", "program": "VASP 6.6.1", "values": {"volume": 36.35, "a": 5.665}}, {"method": "SCAN", "program": "VASP 6.6.1", "values": {"volume": 36.05, "a": 5.649}}], "hybrid functionals": [{"method": "B3LYP", "program": "our DFT code", "values": {"volume": 38.87, "a": 5.793}, "vCPU_hours": 0.22, "longest_run": "Our DFT code, B3LYP relaxation (5 atoms, 32 k-points, 5 steps): 32 s on 16 vCPUs (AMD EPYC)"}, {"method": "HSE06", "program": "our DFT code", "notes": ["If this is a halide perovskite, that gap is far too narrow: in our tests by 0.5 eV with germanium, and in static cubic cells by 1.1 to 2.1 with tin and 1.5 with lead."], "values": {"volume": 37.15, "a": 5.706}, "vCPU_hours": 0.23, "longest_run": "Our DFT code, HSE06 relaxation (5 atoms, 32 k-points, 4 steps): 20 s on 16 vCPUs (AMD EPYC)"}, {"method": "HSE06", "program": "VASP 6.6.1", "values": {"volume": 36.97, "a": 5.696}}, {"method": "HSE06+D3", "program": "our DFT code", "values": {"volume": 35.63, "a": 5.627}, "vCPU_hours": 0.17, "longest_run": "Our DFT code, r²SCAN+rVV10 single point (5 atoms, 54 k-points, spin-polarised): 25 s on 4 vCPUs (Intel Xeon)"}, {"method": "HSEsol", "program": "our DFT code", "values": {"volume": 35.57, "a": 5.623}, "vCPU_hours": 0.23, "longest_run": "Our DFT code, HSEsol relaxation (5 atoms, 32 k-points, 4 steps): 26 s on 16 vCPUs (AMD EPYC)"}, {"method": "PBE0", "program": "our DFT code", "values": {"volume": 37.14, "a": 5.705}, "vCPU_hours": 0.14, "longest_run": "Our DFT code, PBE0 relaxation (5 atoms, 32 k-points, 4 steps): 18 s on 16 vCPUs (AMD EPYC)"}, {"method": "r²SCAN0", "program": "our DFT code", "values": {"volume": 36.46, "a": 5.67}, "vCPU_hours": 0.22, "longest_run": "Our DFT code, r²SCAN0 relaxation (5 atoms, 32 k-points, 3 steps): 28 s on 16 vCPUs (AMD EPYC)"}, {"method": "r²SCANh", "program": "our DFT code", "values": {"volume": 36.52, "a": 5.673}, "vCPU_hours": 0.13, "longest_run": "Our DFT code, r²SCANh relaxation (5 atoms, 32 k-points, 2 steps): 10 s on 16 vCPUs (AMD EPYC)"}], "quantum Monte Carlo and coupled clusters": [{"method": "AFQMC", "program": "Our DFT code; VASP 6.6.1", "structure_from": "r²SCAN+rVV10", "calculation": "AFQMC on the volume", "qualified_as": {"volume": "in a supercell of 5 atoms, carried to the infinite crystal by the RPA"}, "uncertainty_of_the_calculation": {"volume": 0.53}, "notes": ["Our DFT code calculated the energy by auxiliary-field quantum Monte Carlo (AFQMC) at 32.24, 35.63 and 39.38 Å³ per atom, in a supercell of 5 atoms at one k-point, with a basis made from PBEsol's orbitals. VASP carried it to the infinite crystal by the random-phase approximation (RPA) on Hartree–Fock orbitals."], "values": {"volume": 35.12}}]}, "without_a_value": [{"methods": ["OFR2 in VASP"], "why": "Our set-up doesn't run it."}]}